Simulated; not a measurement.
{"formula": "Y3Cu9Zn2", "space_group": "Immm", "property": "orbital make-up of the electronic states", "method": {"name": "r²SCAN, with Löwdin's projections of the states", "program": "our DFT code", "known_error": "In our tests on 61 crystals, our DFT code and VASP agreed within 0.05 eV on a centre and 1 point on a share nine times in ten, but another choice of orbitals often changes a share by 10 to 60% of itself, and typically moves a centre by 0.1 eV, or by 0.3 for an early metal's d and 0.7 for a metal's p."}, "notes": ["Our DFT code projects the states on free atoms' orbitals, made orthogonal by Löwdin's method, and our own script averages over energy, so counts and shares are approximate.", "A shell's centre is the mean energy of the middle 80% of its filled states, over all its element's atoms, and its marks are the means around their 10% and 90% points. Its count includes its share of the bonds, so a formally empty shell has one too.", "In our tests against measurement (in arXiv:1505.05245 and arXiv:2007.11150), r²SCAN put the d states of Zn and Cd 1.6 to 3.2 eV too high.", "Energies are from the Fermi level, and states are counted down to −12 eV, or −17 for Y 4d and Zn 3d. A shell may have gaps between its marks, so its centre is a mean and needn't be a level. Weight in a distant band can pull a mark far out, and the centre too.", "Densities of states are of both spins, and are converged to about 5%, except beside narrow peaks and in dips. Those at the Fermi level are averaged over about 0.1 eV, so beside a steep edge they take in its tail.", "The d shell of Y is wide enough to take in part of the neighbours' states, so its weight in the filled states and at the Fermi level can be too high."], "caution": "Some of these results are doubtful; see the notes after them.", "values": {"filled_shells": {"Y 4d": {"electrons_per_atom": 2.4, "centre_eV": -2.5, "lower_mark_eV": -5.3, "upper_mark_eV": -0.2}, "Cu 3d": {"electrons_per_atom": 9.7, "centre_eV": -3.18, "lower_mark_eV": -4.1, "upper_mark_eV": -2.2}, "Zn 3d": {"electrons_per_atom": 10.0, "centre_eV": -7.52, "lower_mark_eV": -7.6, "upper_mark_eV": -7.2}}, "states_at_the_fermi_level_per_eV_per_atom": 0.52, "mean_states_per_eV_per_atom_in_ranges_from_the_fermi_level": {"−1.5 to 0 eV": 0.42, "−0.3 to 0 eV": 0.51, "0 to 0.3 eV": 0.52, "0 to 1.5 eV": 0.5}, "shares_at_the_fermi_level_percent": {"Y 4d": 42, "Cu 3d": 11, "the rest": 47}, "states_at_the_fermi_level_per_eV_per_atom_of_its_element": {"Y 4d": 1.04, "Cu 3d": 0.089, "Zn 3d": 0.01}}, "structure": {"cell": {"a": 4.166, "b": 8.687, "c": 12.212}, "sites": [["Y", "2a", 0, 0, 0], ["Y", "4i", 0, 0, 0.2997], ["Cu", "2d", 0.5, 0, 0.5], ["Cu", "8l", 0, 0.283, 0.1249], ["Cu", "8l", 0, 0.355, 0.3277], ["Zn", "4h", 0, 0.205, 0.5]], "relaxed_in": "r²SCAN", "starting_structure": "a calculated one from the Alexandria database"}, "ground_state": {"method": "r²SCAN", "program": "our DFT code", "energy_above_hull_meV_per_atom": 33, "magnetic_order": "none"}, "notes_on_the_results": {"notes": ["Within 1.5 eV of the Fermi level the density of states, per eV and atom and averaged over about 0.1 eV, is highest (0.72) at +0.90 eV. Within 1.5 eV of the Fermi level it is lowest (0.37) at +1.40 eV.", "The rest of the states lies in shells that aren't named, such as most elements' outer s, or in no orbital, as between the atoms. At the Fermi level it is so large that the named shells are a poor description. Most metals' empty p shells aren't projected on, so their neighbours' counts and shares take in part of that weight."]}, "run_times": {"this_property": ["Our DFT code, r²SCAN single point with density of states (14 atoms, 10×10×10 k-mesh, 18×18×18 k-mesh for the density of states): 4.7 min on 16 vCPUs (Intel Xeon)."]}}